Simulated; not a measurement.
{"formula": "C16H10Br2O3", "space_group": "P-1", "property": "electric field gradients and quadrupole couplings", "method": {"name": "r²SCAN+rVV10", "program": "dft", "known_error": "In our tests on 74 crystals, 83 quadrupole couplings of various elements lay typically 10% from the measured ones, and within 25% four times in five, though small ones can be far off."}, "notes": ["The gradients are for atoms at rest. Vzz is the tensor's principal value of largest size. A coupling is the size of eQVzz/h, for the isotope's tabulated quadrupole moment Q (Stone, IAEA, INDC(NDS)-0833, 2021). A site's number counts its element's sites in the structure's order.", "Our tests had no ²H. Where water or a CH₃, NH₃ or NH₄ group turns, a measured coupling is an average, and can be far smaller.", "The remaining notes are on the crystal's structure and ground state.", "In a crystal of molecules, the gap in r²SCAN+rVV10 was typically 35 to 45% narrower than by G₀W₀ in our tests."], "values": {"sites": {"C1": {"Vzz_1e21_V_per_m2": 3.41, "asymmetry": 0.1}, "C2": {"Vzz_1e21_V_per_m2": 3.45, "asymmetry": 0.16}, "C3": {"Vzz_1e21_V_per_m2": 3.21, "asymmetry": 0.03}, "C4": {"Vzz_1e21_V_per_m2": 5.13, "asymmetry": 0.2}, "C5": {"Vzz_1e21_V_per_m2": 3.12, "asymmetry": 0.01}, "C6": {"Vzz_1e21_V_per_m2": 2.95, "asymmetry": 0.21}, "C7": {"Vzz_1e21_V_per_m2": 2.38, "asymmetry": 0.15}, "C8": {"Vzz_1e21_V_per_m2": 2.53, "asymmetry": 0.37}, "C9": {"Vzz_1e21_V_per_m2": 2.93, "asymmetry": 0.24}, "C10": {"Vzz_1e21_V_per_m2": -2.84, "asymmetry": 0.71}, "C11": {"Vzz_1e21_V_per_m2": 2.9, "asymmetry": 0.27}, "C12": {"Vzz_1e21_V_per_m2": 4.58, "asymmetry": 0.2}, "C13": {"Vzz_1e21_V_per_m2": -2.93, "asymmetry": 0.7}, "C14": {"Vzz_1e21_V_per_m2": -2.66, "asymmetry": 0.69}, "C15": {"Vzz_1e21_V_per_m2": -4.03, "asymmetry": 0.44}, "C16": {"Vzz_1e21_V_per_m2": -1.62, "asymmetry": 0.73}, "H1": {"Vzz_1e21_V_per_m2": 2.41, "asymmetry": 0.05, "isotope": "2H", "quadrupole_coupling_size_MHz": 0.167, "highest_NQR_line_MHz": 0.127}, "H2": {"Vzz_1e21_V_per_m2": 2.78, "asymmetry": 0.06, "isotope": "2H", "quadrupole_coupling_size_MHz": 0.192, "highest_NQR_line_MHz": 0.147}, "H3": {"Vzz_1e21_V_per_m2": 2.78, "asymmetry": 0.07, "isotope": "2H", "quadrupole_coupling_size_MHz": 0.192, "highest_NQR_line_MHz": 0.148}, "H4": {"Vzz_1e21_V_per_m2": 2.86, "asymmetry": 0.05, "isotope": "2H", "quadrupole_coupling_size_MHz": 0.198, "highest_NQR_line_MHz": 0.151}, "H5": {"Vzz_1e21_V_per_m2": 2.79, "asymmetry": 0.07, "isotope": "2H", "quadrupole_coupling_size_MHz": 0.193, "highest_NQR_line_MHz": 0.148}, "H6": {"Vzz_1e21_V_per_m2": 2.91, "asymmetry": 0.06, "isotope": "2H", "quadrupole_coupling_size_MHz": 0.201, "highest_NQR_line_MHz": 0.154}, "H7": {"Vzz_1e21_V_per_m2": 2.73, "asymmetry": 0.04, "isotope": "2H", "quadrupole_coupling_size_MHz": 0.189, "highest_NQR_line_MHz": 0.144}, "H8": {"Vzz_1e21_V_per_m2": 2.84, "asymmetry": 0.05, "isotope": "2H", "quadrupole_coupling_size_MHz": 0.196, "highest_NQR_line_MHz": 0.15}, "H9": {"Vzz_1e21_V_per_m2": 2.88, "asymmetry": 0.07, "isotope": "2H", "quadrupole_coupling_size_MHz": 0.199, "highest_NQR_line_MHz": 0.152}, "H10": {"Vzz_1e21_V_per_m2": 2.92, "asymmetry": 0.09, "isotope": "2H", "quadrupole_coupling_size_MHz": 0.202, "highest_NQR_line_MHz": 0.156}, "O1": {"Vzz_1e21_V_per_m2": -17.9, "asymmetry": 0.36, "isotope": "17O", "quadrupole_coupling_size_MHz": 11.1, "highest_NQR_line_MHz": 3.24}, "O2": {"Vzz_1e21_V_per_m2": -14.5, "asymmetry": 0.02, "isotope": "17O", "quadrupole_coupling_size_MHz": 8.96, "highest_NQR_line_MHz": 2.69}, "O3": {"Vzz_1e21_V_per_m2": 17.0, "asymmetry": 0.66, "isotope": "17O", "quadrupole_coupling_size_MHz": 10.5, "highest_NQR_line_MHz": 2.95}, "Br1": {"Vzz_1e21_V_per_m2": 78.7, "asymmetry": 0.15, "Vzz_axis": "towards a neighbouring C", "isotope": "79Br", "quadrupole_coupling_size_MHz": 588, "highest_NQR_line_MHz": 295}, "Br2": {"Vzz_1e21_V_per_m2": 78.2, "asymmetry": 0.12, "Vzz_axis": "towards a neighbouring C", "isotope": "79Br", "quadrupole_coupling_size_MHz": 584, "highest_NQR_line_MHz": 293}}}, "structure": {"cell": {"a": 8.013, "b": 8.916, "c": 11.33, "alpha": 76.31, "beta": 75.23, "gamma": 71.15}, "sites": [["C", "2i", 0.0473, 0.1793, 0.0189], ["C", "2i", 0.0235, 0.6396, 0.8369], ["C", "2i", 0.0877, 0.2248, 0.1152], ["C", "2i", 0.0749, 0.273, 0.6176], ["C", "2i", 0.1032, 0.7278, 0.0314], ["C", "2i", 0.1757, 0.0046, 0.5582], ["C", "2i", 0.1857, 0.1629, 0.5309], ["C", "2i", 0.1775, 0.5469, 0.8846], ["C", "2i", 0.2137, 0.5913, 0.9843], ["C", "2i", 0.2839, 0.8976, 0.4802], ["C", "2i", 0.3006, 0.215, 0.4253], ["C", "2i", 0.2938, 0.4124, 0.8259], ["C", "2i", 0.4051, 0.1073, 0.3473], ["C", "2i", 0.399, 0.9475, 0.3737], ["C", "2i", 0.4267, 0.8026, 0.2199], ["C", "2i", 0.4578, 0.3235, 0.8476], ["H", "2i", 0.0207, 0.7772, 0.3071], ["H", "2i", -0.0062, 0.6035, 0.7613], ["H", "2i", 0.0856, 0.9657, 0.6406], ["H", "2i", 0.134, 0.0724, 0.9822], ["H", "2i", 0.1348, 0.763, 0.1065], ["H", "2i", 0.2055, 0.1533, 0.153], ["H", "2i", 0.244, 0.3864, 0.7547], ["H", "2i", 0.3058, 0.3386, 0.4058], ["H", "2i", 0.3279, 0.5171, 0.0258], ["H", "2i", 0.518, 0.3442, 0.9155], ["O", "2i", 0.0859, 0.4077, 0.6105], ["O", "2i", 0.2715, 0.8722, 0.2127], ["O", "2i", 0.4907, 0.1588, 0.7018], ["Br", "2i", 0.2769, 0.6818, 0.5177], ["Br", "2i", 0.4388, 0.8245, 0.7968]], "relaxed_in": "r²SCAN+rVV10", "starting_structure": "a measured one from the Crystallography Open Database"}, "ground_state": {"method": "r²SCAN+rVV10", "program": "dft", "energy_above_hull_meV_per_atom": 283, "magnetic_order": "none"}, "notes_on_the_results": {"notes": ["By Löwdin's projections, Br1's p orbital along the axis of Vzz holds 1.16 electrons, and the two across it 1.93 each on average; Br2's p orbital along the axis of Vzz holds 1.17 electrons, and the two across it 1.94 each on average. These counts move charge from anions to cations, so they compare only between sites with like neighbours, and to about 0.03 electron. In our tests such counts followed large changes of a gradient, but not always those of about 10%.", "The remaining notes are on the crystal's structure and ground state.", "Its volume ends 6% smaller than in the measured structure from which it began. The calculation leaves out thermal and zero-point expansion."]}, "run_times": {"this_property": ["r²SCAN+rVV10 single point with electric field gradients (62 atoms, 60 k-points): 52 s on 16 vCPUs (Intel Xeon).", "r²SCAN+rVV10 single point (62 atoms, 60 k-points): 61 s on 16 vCPUs (Intel Xeon).", "Together these used 30 vCPU-minutes."]}}